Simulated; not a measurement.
{"formula": "Y4Ga6Al7", "space_group": "Im-3m", "property": "orbital make-up of the electronic states", "method": {"name": "r²SCAN, with Löwdin's projections of the states", "program": "our DFT code", "known_error": "In our tests on 61 crystals, our DFT code and VASP agreed within 0.05 eV on a centre and 1 point on a share nine times in ten, but another choice of orbitals often changes a share by 10 to 60% of itself, and typically moves a centre by 0.1 eV, or by 0.3 for an early metal's d and 0.7 for a metal's p."}, "notes": ["Our DFT code projects the states on free atoms' orbitals, made orthogonal by Löwdin's method, and our own script averages over energy, so counts and shares are approximate.", "A shell's centre is the mean energy of the middle 80% of its filled states, over all its element's atoms, and its marks are the means around their 10% and 90% points. Its count includes its share of the bonds, so a formally empty shell has one too.", "Energies are from the Fermi level, and states are counted down to −17 eV. A shell may have gaps between its marks, so its centre is a mean and needn't be a level. Weight in a distant band can pull a mark far out, and the centre too.", "Densities of states are of both spins, and are converged to about 5%, except beside narrow peaks and in dips. Those at the Fermi level are averaged over about 0.1 eV, so beside a steep edge they take in its tail.", "The rest of the states lies in shells that aren't named, such as most elements' outer s, or in no orbital, as between the atoms. Most metals' empty p shells aren't projected on, so their neighbours' counts and shares take in part of that weight.", "The d shell of Y is wide enough to take in part of the neighbours' states, so its weight in the filled states and at the Fermi level can be too high."], "values": {"filled_shells": {"Y 4d": {"electrons_per_atom": 2.4, "centre_eV": -2.57, "lower_mark_eV": -6.5, "upper_mark_eV": -0.5}, "Ga 4s": {"electrons_per_atom": 1.1, "centre_eV": -6.58, "lower_mark_eV": -9.6, "upper_mark_eV": -2.1}, "Ga 4p": {"electrons_per_atom": 2.2, "centre_eV": -3.27, "lower_mark_eV": -7.4, "upper_mark_eV": -0.8}, "Al 3p": {"electrons_per_atom": 2.0, "centre_eV": -3.79, "lower_mark_eV": -8.4, "upper_mark_eV": -1.1}}, "states_at_the_fermi_level_per_eV_per_atom": 0.36, "mean_states_per_eV_per_atom_in_ranges_from_the_fermi_level": {"−1.5 to 0 eV": 0.36, "−0.3 to 0 eV": 0.44, "0 to 0.3 eV": 0.38, "0 to 1.5 eV": 0.38}, "shares_at_the_fermi_level_percent": {"Y 4d": 30, "Ga 4p": 28, "Al 3p": 19, "Ga 4s": 8, "the rest": 14}, "states_at_the_fermi_level_per_eV_per_atom_of_its_element": {"Y 4d": 0.46, "Ga 4s": 0.083, "Ga 4p": 0.29, "Al 3p": 0.17}}, "structure": {"cell": {"a": 8.647}, "sites": [["Y", "8c", 0.25, 0.25, 0.25], ["Ga", "12e", 0.31, 0, 0], ["Al", "2a", 0, 0, 0], ["Al", "12d", 0.25, 0, 0.5]], "relaxed_in": "r²SCAN", "starting_structure": "a calculated one from the Alexandria database"}, "ground_state": {"method": "r²SCAN", "program": "our DFT code", "energy_above_hull_meV_per_atom": 30, "magnetic_order": "none"}, "notes_on_the_results": {"notes": ["Within 1.5 eV of the Fermi level the density of states, per eV and atom and averaged over about 0.1 eV, is highest (0.52) at the upper end of that range. Within 1.5 eV of the Fermi level it is lowest (0.22) at −0.90 eV."]}, "run_times": {"this_property": ["Our DFT code, r²SCAN single point with density of states (17 atoms, 6×6×6 k-mesh, 11×11×11 k-mesh for the density of states): 14 s on 16 vCPUs (AMD EPYC)."]}}